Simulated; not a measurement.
{"formula": "ScRhAuZn", "space_group": "I-4m2", "property": "Bader charges", "method": {"name": "r²SCAN, with Bader's analysis of the density", "program": "our DFT code", "known_error": "In our tests on over 100 crystals, our DFT code's and VASP's mean charges of an element differed by 0.01 e in the median, and by about 0.3 e at most, in perchlorates, where our DFT code's match a calculation with all the electrons."}, "notes": ["A Bader charge is not an oxidation state: in a salt it's usually smaller, and in an alloy it also counts how the atoms share the space.", "Our own script averages the atoms' charges, and gives any maximum of the density on a bond between two like atoms of a non-metal or metalloid to those atoms.", "Electrons between the atoms, as in an electride, count as an atom's unless the density has a maximum there.", "The values leave out spin–orbit coupling."], "structure": {"cell": {"a": 4.115, "c": 7.485}, "sites": [["Sc", "2a", 0, 0, 0], ["Rh", "2c", 0, 0.5, 0.25], ["Au", "2d", 0, 0.5, 0.75], ["Zn", "2b", 0, 0, 0.5]], "relaxed_in": "r²SCAN", "starting_structure": "a calculated one from the Alexandria database"}, "values": {"mean_charges_e": {"Sc": 1.62, "Rh": -0.8, "Au": -1.04, "Zn": 0.22}, "mean_basin_volumes_Å3": {"Sc": 9.8, "Rh": 19.3, "Au": 21.4, "Zn": 13.0}}, "ground_state": {"method": "r²SCAN", "program": "our DFT code", "energy_above_hull_meV_per_atom": 69, "magnetic_order": "none"}, "run_times": {"this_property": ["Our DFT code, r²SCAN single point with Bader charges (4 atoms, 3,456 k-points): 25 s on 4 vCPUs (AMD EPYC)."]}}